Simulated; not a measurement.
{"formula": "Nd3Pt4", "space_group": "R-3", "property": "orbital make-up of the electronic states", "method": {"name": "r²SCAN, with Löwdin's projections of the states", "program": "our DFT code", "known_error": "In our tests on 61 crystals, our DFT code and VASP agreed within 0.05 eV on a centre and 1 point on a share nine times in ten, but another choice of orbitals often changes a share by 10 to 60% of itself, and typically moves a centre by 0.1 eV, or by 0.3 for an early metal's d and 0.7 for a metal's p."}, "notes": ["Our DFT code projects the states on free atoms' orbitals, made orthogonal by Löwdin's method, and our own script averages over energy, so counts and shares are approximate.", "A shell's centre is the mean energy of the middle 80% of its filled states, over all its element's atoms, and its marks are the means around their 10% and 90% points. Its count includes its share of the bonds, so a formally empty shell has one too.", "Energies are from the Fermi level, and states are counted down to −12 eV, or −17 for Nd 5d. A shell may have gaps between its marks, so its centre is a mean and needn't be a level. Weight in a distant band can pull a mark far out, and the centre too.", "Densities of states are of both spins, and are converged to about 5%, except beside narrow peaks and in dips. Those at the Fermi level are averaged over about 0.1 eV, so beside a steep edge they take in its tail.", "The rest of the states lies in shells that aren't named, such as most elements' outer s, or in no orbital, as between the atoms. Most metals' empty p shells aren't projected on, so their neighbours' counts and shares take in part of that weight.", "The d shell of Nd is wide enough to take in part of the neighbours' states, so its weight in the filled states and at the Fermi level can be too high.", "These states are calculated without spin–orbit coupling, which would split Pt 5d.", "The remaining notes are on the crystal's structure and ground state.", "Nd is calculated as trivalent, with its 4f electrons held in the core, so their moment and levels are left out. Its PAW file is pslibrary's, regenerated with an added f projector that was set by agreement with VASP.", "The ground state's values with spin–orbit coupling are our DFT code's without it, plus the changes that VASP finds in r²SCAN, since our DFT code can't add it with our PAW files that hold 4f electrons in the core."], "structure": {"cell": {"a": 13.659, "c": 5.799}, "sites": [["Nd", "18f", 0.0434, 0.209, 0.2399], ["Pt", "3a", 0, 0, 0], ["Pt", "3b", 0, 0, 0.5], ["Pt", "18f", 0.0552, 0.4454, 0.388]], "relaxed_in": "r²SCAN", "starting_structure": "a calculated one from the Materials Project"}, "values": {"filled_shells": {"Nd 5d": {"electrons_per_atom": 2.1, "centre_eV": -3.12, "lower_mark_eV": -4.9, "upper_mark_eV": -0.7}, "Pt 5d": {"electrons_per_atom": 9.0, "centre_eV": -3.15, "lower_mark_eV": -4.4, "upper_mark_eV": -1.8}}, "states_at_the_fermi_level_per_eV_per_atom": 0.43, "mean_states_per_eV_per_atom_in_ranges_from_the_fermi_level": {"−1.5 to 0 eV": 0.38, "−0.3 to 0 eV": 0.3, "0 to 0.3 eV": 0.56, "0 to 1.5 eV": 0.66}, "shares_at_the_fermi_level_percent": {"Nd 5d": 56, "Pt 5d": 15, "the rest": 28}, "states_at_the_fermi_level_per_eV_per_atom_of_its_element": {"Nd 5d": 0.56, "Pt 5d": 0.11}}, "ground_state": {"method": "r²SCAN", "program": "our DFT code", "energy_above_hull_meV_per_atom": 11, "magnetic_order_without_4f_moments": "none"}, "notes_on_the_results": {"notes": ["Within 1.5 eV of the Fermi level the density of states, per eV and atom and averaged over about 0.1 eV, is highest (0.94) at +1.25 eV. Within 1.5 eV of the Fermi level it is lowest (0.24) at −0.90 eV."]}, "run_times": {"this_property": ["Our DFT code, r²SCAN single point with density of states (14 atoms, 7×7×7 k-mesh, 13×13×13 k-mesh for the density of states): 93 s on 16 vCPUs (AMD EPYC)."]}}